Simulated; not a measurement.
{"formula": "Ni3InGa2", "space_group": "P6/mmm", "property": "electric field gradients and quadrupole couplings", "method": {"name": "r²SCAN", "program": "our DFT code", "known_error": "In our tests on 74 crystals, 83 quadrupole couplings of various elements lay typically 10% from the measured ones, and within 25% four times in five, though small ones can be far off."}, "notes": ["The gradients are for atoms at rest. Vzz is the tensor's principal value of largest size. A coupling is the size of eQVzz/h, for the isotope's tabulated quadrupole moment Q (Stone, IAEA, INDC(NDS)-0833, 2021).", "Spin–orbit coupling is left out, which can move the gradients at and beside In. In our tests it moved some heavy elements' by next to nothing, and Bi's in Bi₂Se₃ by over half.", "The gradient at Ni is less sure than the known error says. In our repeats of gradients over 0.3 × 10²¹ V/m² that passed our other checks, our DFT code's and VASP's sizes differed by over a quarter at 17 of 48 sites of Ni and 12 of 44 of Ir, against 4% of all others."], "caution": "Some of these results are doubtful; see the notes after them.", "structure": {"cell": {"a": 5.115, "c": 3.911}, "sites": [["Ni", "3f", 0.5, 0, 0], ["In", "1a", 0, 0, 0], ["Ga", "2d", "1/3", "2/3", 0.5]], "relaxed_in": "r²SCAN", "starting_structure": "a calculated one, made by putting other elements into a structure from the Materials Project or the Crystallography Open Database and relaxing it with the learned potential PET-OMat"}, "values": {"sites": {"Ni": {"Vzz_1e21_V_per_m2": 2.58, "asymmetry": 0.48, "isotope": "61Ni", "quadrupole_coupling_size_MHz": 10.1, "highest_NQR_line_MHz": 5.25}, "In": {"Vzz_1e21_V_per_m2": 35.5, "asymmetry": 0.0, "isotope": "115In", "quadrupole_coupling_size_MHz": 662, "highest_NQR_line_MHz": 110}, "Ga": {"Vzz_1e21_V_per_m2": -11.4, "asymmetry": 0.0, "Vzz_axis": "along c", "isotope": "69Ga", "quadrupole_coupling_size_MHz": 47.0, "highest_NQR_line_MHz": 23.5}}}, "ground_state": {"method": "r²SCAN", "program": "our DFT code", "energy_above_hull_meV_per_atom": 0, "magnetic_order": "none"}, "notes_on_the_results": {"notes": ["By Löwdin's projections, Ga's p orbital along the axis of Vzz holds 0.94 electrons, and the two across it 0.70 each on average. These counts move charge from anions to cations, so they compare only between sites with like neighbours, and to about 0.03 electron. In our tests such counts followed large changes of a gradient, but not always those of about 10%.", "At Ni and In, a coarser mesh of k-points may change the gradient by up to a quarter, or by 0.04 × 10²¹ V/m² where it is small."]}, "run_times": {"this_property": ["Our DFT code, r²SCAN single point with electric field gradients, 2 runs (6 atoms): 22 s (2,352 k-points) and 37 s (5,376 k-points) on 4 vCPUs (AMD EPYC).", "Our DFT code, r²SCAN single point (6 atoms, 1,300 k-points): 11 s on 4 vCPUs (AMD EPYC).", "Together these used 4.7 vCPU-minutes."]}}